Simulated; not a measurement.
{"material": "amorphous B₄₄Si₂₅Ge₂₃P₈ oxide", "family": "silicate glasses and oxynitrides", "design": {"base": "B", "second": "Si", "second_percent": 25, "third": "P", "third_percent": 8, "fourth": "Ge", "fourth_percent": 23, "nitrogen": 0}, "nominal_atomic_percent": {"B": 15.6, "Ge": 8.16, "O": 64.54, "P": 2.84, "Si": 8.87}, "method": "One cell of this glass, which learned potentials quenched from the melt and DFT then relaxed. One cell's values scatter about the glass's. Springs kept the hot anions from pairing. So fast a quench leaves more disorder than a real glass has, and the composition may really crystallise or unmix. VASP then calculated the cells in r²SCAN+rVV10 at one k-point, without spin. A cell counts as relaxed if no force is over 0.15 eV/Å. A learned potential proposes how the ions follow a strain or a field, and directions in which it slides are pinned. That can leave one cell's modulus a fifth too high. The moduli are Voigt's averages, an upper bound. Neighbours are counted within 1.32 times the cation's usual distance to its three nearest anions, and their means are over the cations. The mean bond length averages each kind of bond's median. The formation energy is from the elements' crystals and molecules, whose runs had their own cutoff and k-meshes, with no correction. The electrons' responses are plain r²SCAN's. The spectrum is of independent electrons on a finer mesh, with the empty bands raised by HSE06's shift. Tauc's line is fitted where α is 30,000 to 200,000 per cm, and no gap is given where it ends well below the cells' lowest transitions. The index is at 633 nm, from ε∞ in a finite field, with that spectrum's dispersion.", "check_against_measurements": {"summary": "Against measurements on dense films and bulk glasses of oxides and oxynitrides, this method's mean error, and its root-mean-square error in a change, were: density 1% low and 5% (45 cases); Young's modulus 18% low and 21% (29 cases); index 1% high and 3% (34 cases); dielectric constant κ 3% low and 37% (76 cases); Tauc gap 13% low and 23% (31 cases, and 1 with no value). Over amorphous materials of all sorts, they were 1% high and 2% for 50 bond lengths, and 1% high and 13% for 53 coordination numbers. No formation energy or thermal conductivity was compared.", "properties": {"density": {"bar": "met", "least_change_taken_as_resolved": "12%"}, "Young's modulus": {"bar": "missed, with an error in a change of 21% (23% among films), against a bar of 11% and 64% for predicting no change", "least_change_taken_as_resolved": "26%"}, "refractive index": {"bar": "missed, with an error in a change of 4.1% among films, against a bar of 3.5% and 19% for predicting no change", "least_change_taken_as_resolved": "7%"}, "dielectric constant κ": {"bar": "missed, with an error in a change of 37% (45% among films), against a bar of 15% and 90% for predicting no change", "least_change_taken_as_resolved": "57%"}, "Tauc gap": {"bar": "missed, with an error in a change of 23%, against a bar of 9% and 39% for predicting no change", "least_change_taken_as_resolved": "26%"}, "mean bond length": {"bar": "missed, with an error in a change of 2.7% among films, against a bar of 2% and 22% for predicting no change", "least_change_taken_as_resolved": "4%"}, "mean coordination number": {"bar": "missed, with an error in a change of 13% (15% among films), against a bar of 10% and 69% for predicting no change", "least_change_taken_as_resolved": "17%"}}}, "atoms_in_the_cell": {"B": 15, "Ge": 8, "O": 64, "P": 3, "Si": 9}, "density_g_per_cm3": 2.543, "youngs_modulus_gpa": 40.418, "mean_coordination": 3.6, "mean_bond_length_angstrom": 1.557, "formation_energy_ev_per_atom": -2.403, "static_dielectric_constant": 4.141, "refractive_index": 1.512, "tauc_gap_ev": 6.241, "bulk_modulus_gpa": 24.693, "shear_modulus_gpa": 16.467, "electronic_dielectric_constant": 2.259, "hse06_gap_between_levels_at_gamma_ev": 5.738, "failures": [], "structure_from_the_learned_potential": {"cubic_cell_side_angstrom": 11.15, "positions_angstrom": {"B": [[1.272, 5.125, 0.24], [3.569, 9.946, 7.03], [7.079, 1.493, 7.99], [10.786, 8.774, 9.155], [7.931, 3.728, 8.128], [7.48, 2.632, 3.473], [1.321, 2.389, 3.708], [6.561, 7.825, 9.604], [7.179, 10.823, 1.479], [1.499, 8.579, 7.827], [7.159, 0.377, 4.528], [0.254, 1.259, 10.379], [8.948, 10.76, 1.859], [2.578, 6.323, 3.094], [8.217, 11.096, 6.715]], "Ge": [[10.6, 7.205, 0.326], [4.075, 5.116, 11.049], [4.183, 8.366, 10.927], [7.687, 6.966, 5.066], [0.434, 5.015, 4.222], [1.35, 5.697, 7.255], [2.373, 10.802, 10.988], [0.52, 3.538, 9.273]], "O": [[1.153, 5.878, 5.571], [7.395, 5.211, 5.219], [2.948, 5.115, 7.653], [10.755, 2.077, 9.465], [3.021, 9.424, 10.155], [9.336, 6.222, 10.806], [4.769, 9.597, 6.457], [8.183, 0.699, 7.866], [6.346, 10.445, 4.509], [0.296, 4.398, 10.774], [4.06, 2.765, 7.374], [2.044, 7.634, 3.054], [10.571, 5.96, 3.085], [11.115, 1.368, 0.562], [3.966, 6.486, 2.928], [4.386, 1.216, 5.255], [6.208, 7.833, 5.13], [1.242, 0.439, 9.917], [11.055, 8.571, 10.481], [10.514, 8.261, 4.311], [4.5, 4.205, 9.602], [7.057, 8.201, 8.396], [5.291, 4.863, 1.101], [1.942, 5.165, 3.236], [8.046, 0.607, 5.528], [7.055, 1.324, 3.51], [4.156, 1.276, 2.764], [0.328, 3.262, 3.986], [3.786, 6.742, 10.505], [8.246, 0.425, 0.944], [5.857, 10.939, 1.342], [7.268, 3.492, 2.461], [5.742, 8.718, 10.24], [2.589, 2.572, 4.245], [0.973, 6.402, 0.627], [7.166, 2.717, 8.618], [0.56, 9.417, 8.359], [9.912, 4.843, 5.318], [3.416, 0.116, 7.407], [10.193, 10.837, 2.332], [2.508, 4.579, 0.448], [8.404, 9.766, 6.721], [2.622, 8.986, 7.178], [4.05, 8.784, 1.452], [8.269, 4.855, 8.788], [2.18, 3.036, 9.121], [3.673, 0.758, 0.226], [7.906, 9.928, 2.278], [5.006, 3.34, 4.017], [8.376, 3.548, 6.82], [8.404, 7.129, 3.483], [6.832, 6.607, 10.177], [8.365, 3.042, 4.463], [4.191, 9.057, 3.99], [5.689, 2.325, 0.742], [5.924, 1.003, 7.452], [0.144, 4.599, 7.941], [10.004, 7.955, 1.795], [7.556, 4.248, 0.048], [1.066, 1.26, 3.003], [1.484, 10.473, 1.317], [8.629, 7.226, 6.498], [1.214, 7.245, 8.029], [9.587, 8.363, 8.681]], "P": [[9.971, 7.399, 3.27], [8.567, 4.21, 5.436], [4.099, 2.195, 4.043]], "Si": [[3.435, 3.792, 8.444], [5.412, 9.241, 5.022], [4.432, 1.288, 6.903], [8.01, 5.485, 10.274], [8.43, 8.406, 7.579], [6.441, 3.715, 1.093], [3.613, 8.101, 2.846], [4.85, 1.06, 1.277], [0.391, 0.417, 1.816]]}}, "structure_relaxed_by_dft": {"cubic_cell_side_angstrom": 11.132, "positions_angstrom": {"B": [[1.277, 5.128, 0.249], [3.568, 9.92, 7.023], [7.083, 1.49, 7.975], [10.772, 8.781, 9.145], [7.941, 3.728, 8.122], [7.475, 2.628, 3.462], [1.321, 2.377, 3.713], [6.545, 7.81, 9.578], [7.157, 10.794, 1.48], [1.497, 8.567, 7.82], [7.16, 0.372, 4.513], [0.239, 1.264, 10.373], [8.93, 10.725, 1.866], [2.574, 6.309, 3.079], [8.223, 11.067, 6.695]], "Ge": [[10.597, 7.213, 0.328], [4.07, 5.102, 11.037], [4.157, 8.346, 10.888], [7.686, 6.948, 5.06], [0.429, 5.008, 4.207], [1.338, 5.696, 7.245], [2.348, 10.776, 10.965], [0.508, 3.54, 9.263]], "O": [[1.158, 5.872, 5.554], [7.38, 5.195, 5.227], [2.937, 5.115, 7.651], [10.711, 2.088, 9.468], [2.993, 9.401, 10.113], [9.327, 6.229, 10.801], [4.766, 9.583, 6.441], [8.18, 0.682, 7.85], [6.338, 10.432, 4.505], [0.291, 4.41, 10.761], [4.034, 2.757, 7.356], [2.035, 7.628, 3.051], [10.562, 5.961, 3.057], [11.097, 1.363, 0.58], [3.967, 6.484, 2.891], [4.376, 1.21, 5.246], [6.208, 7.819, 5.118], [1.226, 0.447, 9.897], [11.053, 8.586, 10.473], [10.486, 8.238, 4.315], [4.499, 4.191, 9.587], [7.044, 8.193, 8.371], [5.289, 4.867, 1.107], [1.935, 5.151, 3.216], [8.055, 0.601, 5.507], [7.054, 1.318, 3.49], [4.148, 1.295, 2.762], [0.324, 3.253, 3.978], [3.76, 6.72, 10.47], [8.233, 0.399, 0.933], [5.835, 10.922, 1.344], [7.259, 3.498, 2.462], [5.719, 8.705, 10.212], [2.592, 2.575, 4.249], [0.992, 6.414, 0.623], [7.177, 2.713, 8.605], [0.561, 9.418, 8.337], [9.892, 4.848, 5.284], [3.415, 0.107, 7.408], [10.169, 10.813, 2.353], [2.508, 4.566, 0.465], [8.407, 9.736, 6.691], [2.633, 8.946, 7.176], [4.021, 8.783, 1.428], [8.278, 4.856, 8.778], [2.169, 3.037, 9.122], [3.65, 0.752, 0.228], [7.879, 9.896, 2.293], [5.008, 3.335, 4.03], [8.39, 3.549, 6.811], [8.392, 7.103, 3.469], [6.823, 6.598, 10.156], [8.347, 3.035, 4.467], [4.192, 9.045, 3.97], [5.668, 2.33, 0.74], [5.922, 1.011, 7.432], [0.127, 4.592, 7.923], [9.987, 7.96, 1.796], [7.55, 4.241, 0.043], [1.082, 1.244, 3.008], [1.466, 10.432, 1.315], [8.63, 7.197, 6.495], [1.189, 7.235, 8.033], [9.569, 8.365, 8.684]], "P": [[9.953, 7.389, 3.26], [8.558, 4.202, 5.43], [4.094, 2.198, 4.047]], "Si": [[3.426, 3.785, 8.433], [5.408, 9.225, 5.009], [4.426, 1.28, 6.895], [8.009, 5.484, 10.262], [8.427, 8.387, 7.568], [6.436, 3.715, 1.091], [3.6, 8.099, 2.826], [4.831, 1.063, 1.274], [0.389, 0.405, 1.833]]}}, "run_times": ["melt and quench on the learned potential PET-MAD-S 1.6 (with VASP's single points, to correct its pressure), 6 runs (96 to 99 atoms): 6,973 to 16,459 s each on 4 vCPUs (AMD EPYC).", "r²SCAN+rVV10 relaxation in VASP, 6 runs (96 to 99 atoms): 536 to 3,771 s each on 16 vCPUs (AMD EPYC).", "r²SCAN response to a field in VASP, 4 runs (96 to 99 atoms): 1,047 to 2,375 s each on 16 vCPUs (AMD EPYC).", "r²SCAN response to a field in VASP (again, by damped steps, as the Born charges had missed their sum rule), 3 runs (96 to 99 atoms): 1,697 to 2,424 s each on 16 vCPUs (AMD EPYC).", "r²SCAN+rVV10 force constants in VASP, 4 runs (96 to 99 atoms): 1,103 to 1,396 s each on 16 vCPUs (AMD EPYC).", "r²SCAN+rVV10 elastic constants in VASP, 6 runs (96 to 99 atoms): 1,886 to 3,614 s each on 16 vCPUs (AMD EPYC, Intel Xeon).", "HSE06 levels in VASP, 4 runs (96 to 99 atoms): 181 to 223 s each on 16 vCPUs (AMD EPYC).", "r²SCAN optical spectrum in VASP, 4 runs (96 to 99 atoms): 541 to 810 s each on 16 vCPUs (AMD EPYC, Intel Xeon)."]}